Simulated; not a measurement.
{"formula": "Cs2Sr2BiSb", "space_group": "P4mm", "property": "orbital make-up of the electronic states", "method": {"name": "r²SCAN+rVV10, with Löwdin's projections of the states", "program": "our DFT code", "known_error": "In our tests on 61 crystals, our DFT code and VASP agreed within 0.05 eV on a centre and 1 point on a share nine times in ten, but another choice of orbitals often changes a share by 10 to 60% of itself, and typically moves a centre by 0.1 eV, or by 0.3 for an early metal's d and 0.7 for a metal's p."}, "notes": ["Our DFT code projects the states on free atoms' orbitals, made orthogonal by Löwdin's method, and our own script averages over energy, so counts and shares are approximate.", "A shell's centre is the mean energy of the middle 80% of its filled states, over all its element's atoms, and its marks are the means around their 10% and 90% points. Its count includes its share of the bonds, so a formally empty shell has one too.", "Energies are from the valence-band top, and states are counted down to −17 eV. A shell may have gaps between its marks, so its centre is a mean and needn't be a level. Weight in a distant band can pull a mark far out, and the centre too.", "The shares of the highest filled and the lowest empty state are means over any states that are degenerate with them. Those within 0.3 eV can differ, since a flatter band nearby can outweigh that state.", "The empty d shell of Sr is projected on for the shares, and not for the counts.", "The empty d shell of Cs isn't projected on, so the other atoms' shares take in part of that weight.", "The d shell of Sr is wide enough to take in part of the neighbours' states, so its weight in the filled states can be too high.", "These states are calculated without spin–orbit coupling, which would split Bi 6p, Cs 5p and Sb 5p.", "The remaining notes are on the crystal's structure and ground state.", "Without spin–orbit coupling, the gap in r²SCAN+rVV10 of a compound of Pb, Bi or Po can be far wider than the real one, as it is in PbTe and Bi₂Te₃.", "With spin–orbit coupling a gap in r²SCAN+rVV10 is usually too narrow, so it needn't be nearer the real one than the gap without."], "caution": "Some of these results are doubtful; see the notes after them.", "values": {"filled_shells": {"Cs 5p": {"electrons_per_atom": 6.0, "centre_eV": -9.36, "lower_mark_eV": -9.6, "upper_mark_eV": -9.1}, "Bi 6s": {"electrons_per_atom": 1.8, "centre_eV": -9.06, "lower_mark_eV": -9.7, "upper_mark_eV": -8.9}, "Bi 6p": {"electrons_per_atom": 4.9, "centre_eV": -0.46, "lower_mark_eV": -1.3, "upper_mark_eV": -0.2}, "Sb 5s": {"electrons_per_atom": 1.8, "centre_eV": -7.44, "lower_mark_eV": -7.6, "upper_mark_eV": -7.4}, "Sb 5p": {"electrons_per_atom": 4.9, "centre_eV": -0.57, "lower_mark_eV": -1.3, "upper_mark_eV": -0.2}}, "shares_within_0.3_eV_of_the_valence_band_top_percent": {"Bi 6p": 51, "Sb 5p": 28, "Sr 4d": 15, "the rest": 5}, "shares_within_0.3_eV_of_the_conduction_band_bottom_percent": {"Sb 5s": 11, "Bi 6s": 11, "Sr 4d": 4, "Bi 6p": 2, "Sb 5p": 2, "the rest": 69}, "shares_of_the_highest_filled_state_percent": {"Bi 6p": 94, "the rest": 6}, "shares_of_the_lowest_empty_state_percent": {"Sb 5s": 13, "Bi 6s": 12, "Sr 4d": 1, "the rest": 74}}, "structure": {"cell": {"a": 5.705, "c": 8.874}, "sites": [["Cs", "1a", 0, 0, 0], ["Cs", "1b", 0.5, 0.5, 0.2612], ["Sr", "2c", 0.5, 0, 0.6353], ["Bi", "1a", 0, 0, 0.4329], ["Sb", "1b", 0.5, 0.5, 0.8273]], "relaxed_in": "r²SCAN+rVV10", "starting_structure": "a calculated one from the Open Quantum Materials Database"}, "ground_state": {"method": "r²SCAN+rVV10", "program": "our DFT code", "energy_above_hull_meV_per_atom": 0, "magnetic_order": "none"}, "notes_on_the_results": {"notes": ["The highest energy at which Cs 5p holds most of the states is −9.19 eV, and the next band begins 0.15 eV above that.", "The rest of the states lies in shells that aren't named, such as most elements' outer s, or in no orbital, as between the atoms. At the conduction-band bottom it is so large that the named shells are a poor description. Most metals' empty p shells aren't projected on, so their neighbours' counts and shares take in part of that weight."]}, "run_times": {"this_property": ["Our DFT code, r²SCAN+rVV10 single point with density of states, 2 runs (6 atoms, 75 k-points, 700-point k-mesh for the density of states): 32 to 39 s each on 16 vCPUs (Intel Xeon).", "Of these, the runs added for the analysis of the shells (methods run: r²SCAN+rVV10) used 10 vCPU-minutes.", "Of these, the runs added for the analysis of the band edges (methods run: r²SCAN+rVV10) used 8.5 vCPU-minutes.", "A calculation may also rest on runs that weren't added for it."]}}